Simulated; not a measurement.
{"material": "amorphous Zr₇₃Si₁₅Cu₁₂", "family": "amorphous metals", "design": {"base": "Zr", "second": "Si", "second_percent": 15, "third": "Cu", "third_percent": 12, "fourth": null, "fourth_percent": 0}, "nominal_atomic_percent": {"Cu": 12.0, "Si": 15.0, "Zr": 73.0}, "method": "One cell of this glass, which learned potentials quenched from the melt and DFT then relaxed. One cell's values scatter about the glass's. So fast a quench leaves more disorder than a real glass has, and the composition may really crystallise or unmix. VASP then calculated the cells in r²SCAN at one k-point, without spin. A cell counts as relaxed if no force is over 0.15 eV/Å. For the moduli, our DFT code relaxed the atoms of this cell further, to a tolerance of 0.01 eV/Å, in r²SCAN at one k-point, at VASP's volume and with spin treated as in VASP. No atom moved by more than 0.14 Å. Our DFT code then relaxed the atoms again under each of six strains, at ±1%. A cell gives no moduli if an atom then moves by over 0.15 Å. One k-point is coarse for a metal, so a finer mesh could move the moduli either way. The moduli are Voigt's averages, an upper bound. Neighbours are counted within the mean of their solid-angle shells, and their means are over the atoms. The mean bond length averages each kind of bond's median. The formation energy is from the elements' crystals and molecules, whose runs had their own cutoff and k-meshes, with no correction.", "check_against_measurements": {"summary": "Against measurements on amorphous metals, this method's mean error, and its root-mean-square error in a change, were: density 3% high and 9% (31 cases); Young's modulus 9% low and 17% (58 cases, and 2 with no value). Over amorphous materials of all sorts, they were 1% high and 2% for 50 bond lengths, and 1% high and 13% for 53 coordination numbers. No formation energy or thermal conductivity was compared. Magnetisations were compared almost only for alloys rich in Fe, Co and Ni. The spins start parallel, so a dilute alloy can keep a moment here and really be no ferromagnet, as Co₄₅Y₅₅ did, with 0.12 T. Moduli for which DFT relaxed the atoms under strain, as here, weren't compared with measurements. In those that were, a learned potential proposed how the atoms shift, which relaxes them less fully, and so gives stiffer values. So this record's method is probably further below measured moduli, on average, than that comparison shows.", "properties": {"density": {"bar": "missed, with an error in a change of 9%, against a bar of 5.5% and 80% for predicting no change", "least_change_taken_as_resolved": "10%"}, "Young's modulus": {"bar": "unchecked", "least_change_taken_as_resolved": "22%"}}}, "atoms_in_the_cell": {"Cu": 12, "Si": 15, "Zr": 73}, "density_g_per_cm3": 6.383, "youngs_modulus_gpa": 80.176, "mean_coordination": 12.04, "mean_bond_length_angstrom": 3.064, "formation_energy_ev_per_atom": -0.237, "bulk_modulus_gpa": 105.517, "shear_modulus_gpa": 29.19, "failures": [], "structure_from_the_learned_potential": {"cubic_cell_side_angstrom": 12.692, "positions_angstrom": {"Cu": [[1.779, 8.622, 9.524], [8.128, 8.961, 8.209], [7.381, 4.543, 7.764], [5.176, 4.388, 9.089], [0.253, 3.924, 1.169], [10.805, 3.069, 12.555], [1.064, 1.642, 6.93], [4.22, 0.928, 3.251], [12.003, 10.099, 4.76], [3.027, 10.544, 10.426], [0.382, 6.58, 9.649], [2.728, 7.195, 4.485]], "Si": [[7.584, 4.578, 10.073], [5.414, 1.697, 11.94], [5.097, 10.731, 11.613], [9.871, 9.329, 3.98], [4.614, 4.473, 1.876], [4.197, 8.655, 3.219], [0.057, 12.042, 0.47], [1.678, 7.847, 2.346], [11.995, 8.516, 8.903], [9.433, 4.833, 6.697], [5.992, 2.865, 6.711], [8.973, 1.11, 9.647], [3.885, 7.933, 8.367], [6.425, 7.08, 12.266], [5.331, 11.442, 6.666]], "Zr": [[11.023, 8.155, 11.55], [7.85, 9.066, 11.074], [3.167, 0.202, 5.685], [2.809, 5.645, 9.225], [9.787, 1.649, 4.132], [9.588, 6.464, 4.268], [5.459, 12.464, 1.204], [6.516, 2.172, 9.407], [10.095, 10.567, 9.399], [4.059, 6.934, 1.161], [1.296, 7.696, 12.228], [7.39, 12.301, 11.338], [5.025, 11.075, 3.892], [1.612, 4.841, 6.017], [10.021, 11.788, 5.974], [10.829, 0.597, 11.487], [0.011, 10.731, 7.411], [4.153, 8.151, 11.128], [4.389, 3.208, 4.41], [7.617, 10.228, 5.756], [10.017, 10.782, 12.662], [1.664, 0.397, 9.194], [11.36, 0.675, 8.358], [0.302, 10.661, 10.779], [8.164, 2.689, 11.99], [4.765, 8.698, 5.946], [7.981, 11.195, 2.749], [1.534, 2.384, 4.154], [8.904, 5.861, 11.983], [9.01, 0.898, 1.376], [4.668, 5.501, 6.709], [6.53, 2.54, 2.042], [9.491, 6.773, 9.105], [12.073, 1.671, 1.959], [3.369, 2.78, 7.557], [0.677, 1.961, 11.825], [6.087, 9.371, 1.093], [5.76, 9.873, 8.916], [11.813, 4.385, 3.991], [12.385, 9.43, 1.611], [9.219, 8.259, 1.48], [10.426, 8.643, 6.608], [2.878, 12.598, 12.072], [5.211, 6.109, 4.024], [7.612, 12.087, 8.113], [0.542, 3.535, 9.057], [5.465, 4.524, 11.892], [11.783, 6.316, 1.446], [12.468, 7.439, 4.325], [7.612, 3.979, 4.734], [1.892, 12.403, 2.543], [11.828, 6.008, 7.243], [7.452, 6.937, 6.463], [7.122, 8.345, 3.739], [1.944, 9.948, 4.427], [9.527, 3.971, 1.981], [2.001, 5.082, 2.821], [12.686, 0.142, 5.048], [8.687, 2.018, 6.991], [2.909, 10.502, 7.667], [2.998, 9.953, 0.993], [1.519, 7.873, 6.89], [10.982, 11.7, 2.801], [11.563, 3.019, 6.522], [4.644, 12.618, 9.244], [10.066, 3.572, 9.325], [6.696, 0.739, 4.918], [11.854, 5.065, 11.342], [7.157, 5.714, 1.853], [6.25, 6.837, 9.388], [2.213, 4.878, 12.195], [3.233, 2.38, 1.1], [3.242, 2.656, 10.505]]}}, "structure_relaxed_by_dft": {"cubic_cell_side_angstrom": 12.684, "positions_angstrom": {"Cu": [[1.756, 8.648, 9.497], [8.036, 8.889, 8.193], [7.484, 4.535, 7.736], [5.223, 4.387, 9.077], [0.206, 3.981, 1.139], [10.784, 3.087, 12.451], [1.117, 1.545, 6.965], [4.264, 0.973, 3.274], [11.957, 10.074, 4.724], [3.044, 10.51, 10.373], [0.439, 6.596, 9.672], [2.716, 7.209, 4.478]], "Si": [[7.54, 4.574, 10.035], [5.41, 1.7, 11.907], [5.084, 10.693, 11.596], [9.787, 9.413, 3.973], [4.56, 4.475, 1.868], [4.215, 8.679, 3.255], [0.093, 11.977, 0.48], [1.627, 7.797, 2.359], [11.972, 8.492, 8.958], [9.528, 4.839, 6.593], [6.031, 2.978, 6.664], [8.975, 1.033, 9.652], [3.867, 7.97, 8.417], [6.439, 7.098, 12.328], [5.335, 11.477, 6.682]], "Zr": [[10.96, 8.144, 11.58], [7.834, 9.062, 11.072], [3.146, 0.197, 5.625], [2.821, 5.626, 9.184], [9.904, 1.629, 4.103], [9.547, 6.539, 4.156], [5.349, 12.462, 1.223], [6.509, 2.137, 9.34], [10.111, 10.58, 9.417], [4.029, 6.955, 1.211], [1.247, 7.728, 12.235], [7.359, 12.283, 11.393], [5.051, 11.083, 3.899], [1.652, 4.78, 5.981], [10.038, 11.75, 5.979], [10.837, 0.567, 11.525], [12.675, 10.604, 7.38], [4.151, 8.093, 11.18], [4.354, 3.236, 4.406], [7.613, 10.274, 5.706], [10.029, 10.74, 12.623], [1.667, 0.338, 9.245], [11.439, 0.627, 8.388], [0.26, 10.689, 10.762], [8.129, 2.699, 11.946], [4.81, 8.691, 5.971], [7.936, 11.334, 2.754], [1.463, 2.374, 4.144], [8.849, 5.843, 11.944], [9.051, 0.908, 1.341], [4.685, 5.521, 6.761], [6.524, 2.532, 2.002], [9.491, 6.711, 9.094], [12.12, 1.694, 1.9], [3.432, 2.722, 7.514], [0.686, 1.93, 11.789], [6.064, 9.444, 1.138], [5.725, 9.905, 8.954], [11.646, 4.388, 4.199], [12.31, 9.392, 1.732], [9.121, 8.223, 1.454], [10.362, 8.61, 6.649], [2.906, 12.574, 12.05], [5.151, 6.115, 4.039], [7.654, 11.965, 8.095], [0.554, 3.494, 9.07], [5.43, 4.554, 11.889], [11.714, 6.336, 1.468], [12.483, 7.417, 4.378], [7.732, 3.915, 4.607], [1.989, 12.442, 2.43], [11.867, 5.991, 7.307], [7.427, 6.883, 6.372], [7.116, 8.409, 3.72], [1.923, 9.968, 4.421], [9.586, 4.008, 1.915], [1.936, 5.041, 2.833], [0.005, 0.078, 5.056], [8.72, 1.985, 6.972], [2.889, 10.516, 7.581], [2.956, 9.907, 1.005], [1.583, 7.833, 6.868], [11.006, 11.742, 2.766], [11.627, 2.973, 6.632], [4.639, 12.624, 9.239], [10.032, 3.53, 9.332], [6.669, 0.806, 5.022], [11.832, 5.12, 11.309], [7.144, 5.701, 1.925], [6.29, 6.883, 9.349], [2.263, 4.964, 12.175], [3.178, 2.38, 1.067], [3.223, 2.676, 10.491]]}}, "run_times": ["tight r²SCAN relaxation in our DFT code, 6 runs (100 atoms): 40 to 196 s each on 16 vCPUs (AMD EPYC, Intel Xeon).", "r²SCAN relaxations in our DFT code at a strain of each sign, 18 runs (100 atoms): 67 to 338 s each on 16 vCPUs (AMD EPYC, Intel Xeon)."]}